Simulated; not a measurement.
{"molecule": "Cu(CNMe)", "what": "How (methyl isocyanide)copper ionises, takes up an electron and breaks into ions, in the gas", "formula": "C2H3CuN", "ligands": {"CNMe": "methyl isocyanide"}, "about": "Each species is calculated as one molecule in vacuum, in its lowest form found. Molecules are chosen to fill series, and some have never been made.", "series": ["The ions of M(CNMe), in the gas", "The ions of CuL (L neutral), in the gas", "Ions by the loss of CNMe from M(CNMe), in the gas", "Ions by the loss of L from CuL (L neutral), in the gas"], "method": {"program": "PySCF 2.15.1, with density fitting. Our own code converges most of its orbitals, by direct minimisation, moves the atoms, and does some of its sums in a faster order.", "structures": "Relaxed in ωB97X-D3(BJ) and def2-TZVP (def2-SVP on C and H past 12 atoms), with core potentials beyond Kr, and with diffuse s and p functions for an anion. Differences of its forces gave the harmonic vibrations. Hirshfeld's charges and spins rest on spherical, spin-restricted Hartree–Fock atoms in their ground configurations, with fractional fillings.", "search": "A neutral's shapes, conformers and spins were searched with the learned potential OrbMol-v2, and then with DFT. Each ion was relaxed in its likely spins, first in def2-SVP, from the neutral's structure, from forms that the potential proposed and, with up to 8 atoms, from stretched and bent ones. It's the lowest form that any start reached, even if its bonds changed. Other isomers weren't searched for, and may lie lower.", "energies": "Differences of single points on those structures, with all electrons and scalar relativity (X2C), in x2c-TZVPPall with diffuse s, p and d functions (on H, x2c-TZVPall with a diffuse s). Each electronic state is the lowest found in ωB97X-D3(BJ), and the other methods start from it. Open shells are unrestricted, and so is a singlet where that was found to lower it. The main method is ωB97M-V, whose VV10 term is added after convergence, and B2GP-PLYP is a double hybrid. Each species has the spin that is lowest in ωB97M-V, unless all three other functionals put another lower. PBE0, and r²SCAN more so, tend to spread a hole or an extra electron too widely, which makes such ions too stable. An anion counts only if it holds its electron, in ωB97M-V and at its own structure, since the energy of one that doesn't depends on the basis.", "CCSD(T)": "On BHandHLYP's determinant of the same state, in x2c-QZVPPall with diffuse s to f functions (on H, x2c-TZVPPall with diffuse s and p). The empty orbitals are cut to the natural ones with fillings over about 10⁻⁴, and MP2 adds the rest. The valence is correlated, with the outer core of groups 1 to 12 and the filled d shell of groups 13 and 14. It isn't extrapolated to a complete basis.", "shared_terms": "Every method's value includes the same spin–orbit shift, from two-component X2C with Boettger's screening, in a split-valence basis, with 30% exact and 70% non-collinear Slater exchange, whose spin part is scaled where a transition metal's spin would otherwise change. In tests that scaling itself lowered a state by up to 0.14 eV (2% of an ionisation energy), and which states had it isn't recorded. The shift can also miss much of a degenerate level's lowering, which matters most in small radicals of heavy metals. Adiabatic values and thresholds are for 0 K, with the same unscaled zero-point energies. Vertical ones have none. An affinity is positive where the anion lies below the neutral.", "neutrals_whose_search_was_refined_in_PBE0-D3(BJ)_in_dft": ["CNMe"]}, "checks_against_measurements": ["On 24 measured vertical ionisation energies of transition metals' compounds (d⁰ and d¹⁰ halides and oxides, metallocenes and two carbonyls), ωB97M-V is off by a mean of 0.22 eV (2.3%), which passes the limit of 5% that was set beforehand, as do its trends. It had no case like this one, so this counts as unchecked.", "On 23 measured adiabatic ionisation energies of transition metals' compounds (small oxides, carbonyls, Cp compounds and three monofluorides), ωB97M-V is off by a mean of 0.22 eV (2.9%), which passes the limit of 5% that was set beforehand, as do its trends. It had no case like this one, so this counts as unchecked.", "On 36 measured adiabatic electron affinities of transition metals' compounds (mostly oxides and carbonyls, with only two halides), ωB97M-V is off by a mean of 0.20 eV (9.8%), which passes the limit of 12% that was set beforehand, as do its trends. It had no case like this one, so this counts as unchecked.", "On 14 measured vertical detachment energies (two thirds of them of metal halides' closed-shell anions), ωB97M-V is off by a mean of 0.13 eV (2.7%), but that is too few to judge. It gave no value for 1 more. Its mean signed error is -2.0%, and its largest is 0.22 eV. Its differences between related molecules are 17% off, and 5 of the 5 that are clearly not zero have the right sign. The other methods' mean errors are PBE0-D3(BJ) 11.1% on 14, r²SCAN-D4 15.0% on 14, B2GP-PLYP-D3(BJ) 5.4% on 14, CCSD(T) 1.2% on 14.", "On 16 measured thresholds of dissociative ionisation (of halomethanes, three hydrides and three carbonyls), ωB97M-V is off by a mean of 0.25 eV (2.1%), which passes the limit of 3% that was set beforehand, as do its trends. It had no case like this one, so this counts as unchecked.", "Vertical affinities and the other thresholds have no check of their own."], "check_of_the_search": "120 of these molecules, of up to 25 atoms, were drawn at random and calculated again from other starts, with twice the search. Of 63 main-group ones, 59 kept their ionisation energies and adiabatic affinity within 0.05 eV (about 0.5% of an ionisation energy), and in 1 a value changed by over 0.2 eV or only one search found the ion. Of 57 with a transition metal, 54 kept their ionisation energies and adiabatic affinity within 0.05 eV (about 0.5% of an ionisation energy), and in none a value changed by over 0.2 eV or only one search found the ion.", "check_in_a_second_code": "Psi4 1.11 repeated ωB97M-V's single points for 56 small molecules drawn at random, from its own first guess and with no search for the electronic state. Of 99 adiabatic ionisation energies and affinities, 88 agree within 0.02 eV (about 0.2% of an ionisation energy, or 1% of an affinity), and 9 differ by over 0.1 eV. In 8 of those Psi4's total energies are the higher, as they would be if it stopped in a higher state. The median difference is 0.3 meV. ", "ionisation": {"vertical_ionisation_energy": {"eV": {"ωB97M-V": 5.35, "PBE0-D3(BJ)": 5.53, "r²SCAN-D4": 5.86, "B2GP-PLYP-D3(BJ)": 5.45, "CCSD(T)": 5.41}, "agreement": "They agree on its sign, and span 0.51 eV (10% of ωB97M-V's).", "of_which_eV": {"spin–orbit": 0.0}}, "adiabatic_ionisation_energy": {"eV": {"ωB97M-V": 5.34, "PBE0-D3(BJ)": 5.51, "r²SCAN-D4": 5.82, "B2GP-PLYP-D3(BJ)": 5.43, "CCSD(T)": 5.4}, "agreement": "They agree on its sign, and span 0.48 eV (9% of ωB97M-V's).", "of_which_eV": {"zero-point": 0.03, "spin–orbit": 0.0}}, "the_ion's_relaxation_from_the_neutral's_structure_in_ωB97M-V_eV": -0.04, "the_orbital_that_is_emptied_in_ωB97M-V": {"percent_on": {"Cu 4s": 73, "C 2s": 9, "beyond the free atoms' filled and partly filled shells": 15}, "rms_radius_Å": 1.8, "without_that_electron_it_is_a": "singlet"}}, "attachment": {"adiabatic_electron_affinity": {"the_ion_is": "loosely held pieces", "eV": {"ωB97M-V": 0.89, "PBE0-D3(BJ)": 0.81, "r²SCAN-D4": 0.59, "B2GP-PLYP-D3(BJ)": 0.75, "CCSD(T)": 0.91}, "agreement": "They agree on its sign, and span 0.32 eV (36% of ωB97M-V's).", "of_which_eV": {"zero-point": 0.03, "spin–orbit": 0.0}}, "anion's_vertical_detachment_energy": {"the_ion_is": "loosely held pieces", "eV": {"ωB97M-V": 1.54, "PBE0-D3(BJ)": 1.53, "r²SCAN-D4": 1.7, "B2GP-PLYP-D3(BJ)": 1.51, "CCSD(T)": 1.7}, "agreement": "They agree on its sign, and span 0.19 eV (12% of ωB97M-V's).", "of_which_eV": {"spin–orbit": 0.0}}, "the_extra_electron's_orbital_in_the_relaxed_anion_in_ωB97M-V": {"percent_on": {"Cu 4s": 98}, "rms_radius_Å": 2.2, "without_that_electron_it_is_a": "doublet"}, "notes": ["At the neutral's structure, Cu(CNMe)⁻ isn't bound in these calculations, so no vertical affinity is given.", "Cu(CNMe)⁻ has 1 stretched or broken Cu–C bond (6.15 Å). Without the long bond, its pieces are Cu (Hirshfeld charge -0.84) and C2H3N (Hirshfeld charge -0.16).", "A spectrum is unlikely to show the adiabatic value, since that form is so unlike the neutral, and a barrier may lie between them.", "In the search's def2-SVP, the lowest form with the neutral's bonds is a singlet 0.3 eV higher, which may not be a minimum.", "With its dipole of 7.8 D in ωB97M-V, the neutral probably does hold an electron at its own structure, in a diffuse orbital, by up to a few tenths of an eV."]}, "breaking": {"a_threshold_is": "The least energy that an electron has to bring, for two parts at rest in their lowest forms. An ion can appear later than that, since no barrier or rate of breaking is calculated, and attachment happens only at the molecule's resonances, which aren't calculated either. A negative threshold means that the step gives out energy. To break a bond into neutrals or an ion pair, an electron usually has to excite the molecule first, which can take several eV more than the energy given. Only the breaks that are listed were calculated, and another, such as one within a ligand or the loss of H2 or HX, may need less.", "breaks": [{"parts": [{"species": "Cu", "name": "copper atom", "spins": {"Cu": "doublet", "Cu⁺": "singlet", "Cu⁻": "singlet"}, "in_ωB97M-V_eV": {"adiabatic ionisation energy": 7.7, "adiabatic electron affinity": 1.09}}, {"species": "CNMe", "name": "methyl isocyanide", "spins": {"CNMe": "singlet", "CNMe⁺": "doublet", "CNMe⁻": "doublet"}, "in_ωB97M-V_eV": {"adiabatic ionisation energy": 11.43, "adiabatic electron affinity, to CNMe⁻ (as loosely held pieces)": -0.23}, "notes": ["CNMe⁻ has 1 stretched or broken N–C bond (3.40 Å). Without the long bond, its pieces are CN (Hirshfeld charge -0.92) and CH3 (Hirshfeld charge -0.08).", "In the search's def2-SVP, the lowest form with the neutral's bonds is a doublet 0.9 eV higher, which may not be a minimum."]}], "thresholds": [{"bond dissociation energy at 0 K": "Cu(CNMe) → Cu + CNMe", "eV": {"ωB97M-V": 0.66, "PBE0-D3(BJ)": 0.75, "r²SCAN-D4": 1.14, "B2GP-PLYP-D3(BJ)": 0.78, "CCSD(T)": 0.84}, "agreement": "They agree on its sign, and span 0.48 eV (73% of ωB97M-V's).", "of_which_eV": {"zero-point": -0.03, "spin–orbit": 0.0}}, {"dissociative ionisation": "e⁻ + Cu(CNMe) → Cu⁺ + CNMe + 2 e⁻", "eV": {"ωB97M-V": 8.35, "PBE0-D3(BJ)": 8.74, "r²SCAN-D4": 9.41, "B2GP-PLYP-D3(BJ)": 8.61, "CCSD(T)": 8.58}, "agreement": "They agree on its sign, and span 1.06 eV (13% of ωB97M-V's).", "of_which_eV": {"zero-point": -0.03, "spin–orbit": 0.0}, "dissociation_energy_of_Cu(CNMe)⁺_into_these_in_ωB97M-V_eV": 3.01}, {"dissociative ionisation": "e⁻ + Cu(CNMe) → Cu + CNMe⁺ + 2 e⁻", "eV": {"ωB97M-V": 12.09, "PBE0-D3(BJ)": 11.93, "r²SCAN-D4": 12.2, "B2GP-PLYP-D3(BJ)": 12.05, "CCSD(T)": 12.1}, "agreement": "They agree on its sign, and span 0.27 eV (2% of ωB97M-V's).", "of_which_eV": {"zero-point": -0.03, "spin–orbit": 0.0}, "dissociation_energy_of_Cu(CNMe)⁺_into_these_in_ωB97M-V_eV": 6.75}, {"dissociative attachment": "e⁻ + Cu(CNMe) → Cu⁻ + CNMe", "eV": {"ωB97M-V": -0.44, "PBE0-D3(BJ)": -0.34, "r²SCAN-D4": -0.11, "B2GP-PLYP-D3(BJ)": -0.28, "CCSD(T)": -0.39}, "agreement": "They agree on its sign, and span 0.33 eV (75% of ωB97M-V's).", "of_which_eV": {"zero-point": -0.03, "spin–orbit": 0.0}, "dissociation_energy_of_Cu(CNMe)⁻_into_these_in_ωB97M-V_eV": 0.45}, {"dissociative attachment": "e⁻ + Cu(CNMe) → Cu + CNMe⁻ (as loosely held pieces)", "eV": {"ωB97M-V": 0.89, "PBE0-D3(BJ)": 1.07, "r²SCAN-D4": 1.23, "B2GP-PLYP-D3(BJ)": 0.96, "CCSD(T)": 1.0}, "agreement": "They agree on its sign, and span 0.34 eV (38% of ωB97M-V's).", "of_which_eV": {"zero-point": -0.28, "spin–orbit": 0.0}, "dissociation_energy_of_Cu(CNMe)⁻_into_these_in_ωB97M-V_eV": 1.78}, {"ion pair": "e⁻ + Cu(CNMe) → Cu⁺ + CNMe⁻ (as loosely held pieces) + e⁻", "eV": {"ωB97M-V": 8.59, "PBE0-D3(BJ)": 9.06, "r²SCAN-D4": 9.51, "B2GP-PLYP-D3(BJ)": 8.78, "CCSD(T)": 8.74}, "agreement": "They agree on its sign, and span 0.92 eV (11% of ωB97M-V's).", "of_which_eV": {"zero-point": -0.28, "spin–orbit": 0.0}}]}], "notes": ["In ωB97M-V the lowest dissociative ionisation here is e⁻ + Cu(CNMe) → Cu⁺ + CNMe + 2 e⁻, at 8.35 eV. It's the lowest in the other methods too.", "In ωB97M-V the lowest dissociative attachment here is e⁻ + Cu(CNMe) → Cu⁻ + CNMe, at -0.44 eV. It's the lowest in the other methods too."]}, "structures": [{"species": "Cu(CNMe)", "spin": "doublet", "⟨S²⟩_in_ωB97M-V": 0.75, "starts_relaxed": {"by the learned potential": 48, "by DFT": 5}, "in_ωB97X-D3(BJ)": {"parts": [{"part": "Cu", "count": 1, "Hirshfeld_charge_e": -0.12, "Hirshfeld_spin": 0.93}, {"part": "CNMe", "count": 1, "distances_Å": {"Cu–C": 1.949}, "Hirshfeld_charge_e": 0.12, "Hirshfeld_spin": 0.07}], "zero_point_energy_eV": 1.272, "harmonic_wavenumbers_cm⁻¹": "62 65 256 303 304 986 1153 1153 1462 1496 1496 2334 3091 3179 3179", "atoms_Å": "Cu 0.000 0.000 0.000; C 0.573 1.310 -1.324; N 0.916 2.088 -2.109; C 1.339 3.046 -3.076; H 2.428 3.108 -3.067; H 0.914 4.018 -2.827; H 0.996 2.735 -4.062"}}, {"species": "Cu(CNMe)⁺", "spin": "singlet", "starts_relaxed": {"by the learned potential": 22, "by DFT": 3}, "in_ωB97X-D3(BJ)": {"parts": [{"part": "Cu", "count": 1, "Hirshfeld_charge_e": 0.69}, {"part": "CNMe", "count": 1, "distances_Å": {"Cu–C": 1.898}, "Hirshfeld_charge_e": 0.31}], "zero_point_energy_eV": 1.301, "harmonic_wavenumbers_cm⁻¹": "145 146 332 384 385 957 1150 1150 1455 1483 1483 2421 3100 3199 3199", "atoms_Å": "Cu 0.000 0.000 0.000; C 0.557 1.276 -1.289; N 0.894 2.046 -2.068; C 1.316 3.011 -3.043; H 2.404 3.068 -3.021; H 0.878 3.974 -2.786; H 0.971 2.684 -4.023"}}, {"species": "Cu(CNMe)⁻", "spin": "singlet", "spins_relaxed": ["singlet", "triplet"], "starts_relaxed": {"by the learned potential": 36, "by DFT": 8}, "in_ωB97X-D3(BJ)": {"parts": [{"part": "Cu", "count": 1, "Hirshfeld_charge_e": -0.84}, {"part": "CNMe", "count": 1, "distances_Å": {"Cu–C": 6.154}, "Hirshfeld_charge_e": -0.16}], "zero_point_energy_eV": 1.244, "harmonic_wavenumbers_cm⁻¹": "43 43 59 297 298 919 1123 1123 1424 1481 1481 2289 3103 3193 3194", "atoms_Å": "Cu 0.000 0.000 0.000; C 3.741 -3.646 -3.253; N 3.036 -2.958 -2.637; C 2.165 -2.106 -1.875; H 2.314 -2.270 -0.810; H 2.371 -1.060 -2.099; H 1.126 -2.316 -2.119"}}], "run_times": ["search over shapes, conformers and spins, with the learned potential OrbMol-v2 (7 atoms): 22 s on 4 vCPUs (AMD EPYC).", "ωB97X-D3(BJ) relaxations of a neutral species, with its vibrations, and its single points in four functionals and with spin–orbit coupling, and its ions at that structure, its Hartree–Fock orbitals and its dipole in small fields, in PySCF, 3 runs (1 to 7 atoms): 34 to 484 s each on 4 vCPUs (AMD EPYC).", "CCSD(T) in a quadruple-zeta basis, in PySCF, 5 runs (7 atoms): 62 to 560 s each on 16 vCPUs (AMD EPYC).", "search over the ions' shapes, conformers and spins, with the learned potential OrbMol-v2, 2 runs (6 to 7 atoms): 18 to 32 s each on 4 vCPUs (AMD EPYC, Intel Xeon).", "ωB97X-D3(BJ) relaxations of a cation, with its vibrations, and its single points in four functionals and with spin–orbit coupling, in PySCF, 3 runs (1 to 7 atoms): 14 to 226 s each on 4 vCPUs (AMD EPYC).", "ωB97X-D3(BJ) relaxations of an anion, with its vibrations, and its single points in four functionals and with spin–orbit coupling, in PySCF, 3 runs (1 to 7 atoms): 33 to 817 s each on 4 vCPUs (AMD EPYC).", "CCSD(T) in a quadruple-zeta basis, in PySCF, 6 runs (1 to 6 atoms): 12 to 83 s each on 4 vCPUs (AMD EPYC, Intel Xeon)."]}